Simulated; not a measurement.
{"formula": "InAlO3", "space_group": "P6_3/mmc", "property": "Seebeck coefficient against doping and temperature", "of": {"carriers": "electrons"}, "method": {"name": "Boltzmann equation at a constant relaxation time, on r²SCAN's bands with spin–orbit coupling", "program": "The DFT code and BoltzTraP2 26.3.1", "known_error": "In our only tests with gaps over 1 eV in r²SCAN, on three oxides and TiCoSb, whose gaps reach 2.2 eV, it fell short of all 14 measured coefficients, typically by a third. Our checks add no k-points between the lines that a note describes, so a value can occasionally be off by several times what they show, above all where many bands cross near an edge, as in a supercell."}, "notes": ["Each mass is that of one parabolic band with as many electrons and the same conductivity or Seebeck coefficient.", "The values without an axis are for grains of all orientations side by side.", "While one sign of carrier conducts, the coefficient depends on how the relaxation time changes with energy, and not on its length. The second set of values has scattering in proportion to the density of states, which in doped crystals missed measurements by more, nearly always falling short, and sometimes had the wrong sign.", "The highest power factor is sought among the dopings of 10¹⁷ to 10²¹ per cm³ that give the coefficient the carriers' own sign, and leave the Fermi level within 0.5 eV of the gap.", "Doping only moves the Fermi level in the static crystal's bands, which is crude at 10²¹ per cm³. Phonon drag and polarons are left out, and whether the crystal can be so doped or so heated isn't calculated.", "The remaining notes are on the crystal's structure and ground state.", "The gap in r²SCAN is typically 20 to 30% too narrow, by our tests."], "caution": "Some of these results are doubtful; see the notes after them.", "structure": {"cell": {"a": 3.251, "c": 11.871}, "sites": [["In", "2a", 0, 0, 0], ["Al", "2c", "1/3", "2/3", 0.25], ["O", "2b", 0, 0, 0.25], ["O", "4f", "1/3", "2/3", 0.0917]], "relaxed_in": "r²SCAN", "starting_structure": "a calculated one from the Materials Project"}, "values": {"net_doping_per_cm3": [1e+18, 1e+19, 1e+20, 1e+21], "seebeck_coefficient_microvolt_per_K": {"300 K": [-337, -155, -42, null], "600 K": [-427, -235, -82, null], "900 K": [-481, -286, -116, null]}, "seebeck_coefficient_with_scattering_by_density_of_states_microvolt_per_K": {"300 K": [-292, -117, -24, null], "600 K": [-379, -190, -51, null], "900 K": [-430, -237, -76, null]}, "seebeck_coefficient_by_axis_microvolt_per_K": {"a": {"300 K": [-337, -155, -43, null], "600 K": [-427, -235, -82, null], "900 K": [-481, -286, -117, null]}, "c": {"300 K": [-336, -154, -42, null], "600 K": [-426, -234, -81, null], "900 K": [-480, -285, -115, null]}}, "conductivity_over_relaxation_time_1e18_per_ohm_m_s": {"300 K": [0.094, 0.92, 8.5, null], "600 K": [0.091, 0.9, 8.4, null], "900 K": [0.088, 0.87, 8.2, null]}, "conductivity_over_relaxation_time_by_axis_1e18_per_ohm_m_s": {"a": {"300 K": [0.095, 0.94, 8.7, null], "600 K": [0.092, 0.91, 8.6, null], "900 K": [0.089, 0.89, 8.4, null]}, "c": {"300 K": [0.091, 0.9, 8.1, null], "600 K": [0.088, 0.87, 8.0, null], "900 K": [0.085, 0.84, 7.8, null]}}, "fermi_level_above_the_conduction_band_bottom_eV": {"300 K": [-0.03, 0.05, 0.25, null], "600 K": [-0.13, 0.01, 0.24, null], "900 K": [-0.24, -0.05, 0.23, null]}, "conductivity_mass_in_electron_masses": {"300 K": [0.3, 0.3, 0.33, null], "600 K": [0.31, 0.31, 0.34, null], "900 K": [0.32, 0.32, 0.34, null]}, "seebeck_mass_in_electron_masses": {"300 K": [0.29, 0.3, 0.31, null], "600 K": [0.3, 0.3, 0.31, null], "900 K": [0.3, 0.3, 0.31, null]}, "highest_power_factor_over_relaxation_time_1e10_W_per_m_K2_s": {"300 K": 2.2, "600 K": 6.2, "900 K": 11}, "doping_at_that_power_factor_per_cm3": {"300 K": 1e+19, "600 K": 4e+19, "900 K": 8e+19}, "seebeck_coefficient_at_that_power_factor_microvolt_per_K": {"300 K": -134, "600 K": -134, "900 K": -133}, "gap_of_these_bands_eV": 3.04}, "ground_state": {"method": "r²SCAN", "program": "dft", "energy_above_hull_meV_per_atom": 32, "magnetic_order": "none"}, "notes_on_the_results": {"notes": ["The bands have a gap of 3.04 eV, against a gap of 3.04 eV without spin–orbit coupling.", "Within 0.3 eV of their bottom, the conduction bands have minima at Γ (one valley).", "The sums count the calculated bands' states within 1.2 eV of the band edges, with BoltzTraP2's limit on the Fermi function's argument (fd._FD_XMAX) set to 60. For the second set, our script finds the mean squared velocity at each energy in bins of 0.005 meV, on up to eight randomly shifted k-meshes.", "BoltzTraP2 interpolated the bands from 360 k-points that symmetry leaves distinct, and misses further points near the edges by about 1 meV. The crystal's lattice planes lie up to 11.9 Å apart, so each k-point near a band edge was put on a line of 16 across the zone, at right angles to those planes. As a check, the sums were repeated with lines of half as many, and with a Fourier series that is smoother from one line to the next, each time with other random shifts. That changes the given tables of Seebeck coefficients and conductivities by 3% or less, with a coefficient's size taken as at least 86 μV/K and at most 500.", "A null Seebeck coefficient at one doping is where the Fermi level would lie over 0.5 eV beyond the gap, which wasn't calculated.", "The remaining notes are on the crystal's structure and ground state.", "An estimate puts this formula's other structure higher. It rests on a stored DFT result in the DFT code's r²SCAN+rVV10, shifted by a fit to the scale of the DFT code's r²SCAN. Only the shift depends on a structure that a learned potential relaxed."]}, "run_times": {"this_property": ["r²SCAN+SOC single point with band energies, 2 runs (10 atoms, 98 k-points): 11 s (bands at 57 k-points) and 15 s (bands at 114 k-points) on 16 vCPUs (AMD EPYC).", "r²SCAN+SOC single point with band energies, 2 runs (10 atoms, 98 k-points): 10 s (bands at 3 k-points) and 89 s (bands at 232 k-points) on 4 vCPUs.", "BoltzTraP2, band interpolation and Boltzmann transport, 3 runs (10 atoms, 8 bands): from 21 s (208 irreducible k-points) to 23 s (360 irreducible k-points) on 4 vCPUs (Intel Xeon), summing to 66 s.", "BoltzTraP2, band interpolation and search for valleys (10 atoms, 8 bands, 134 irreducible k-points): 3 s on 4 vCPUs (Intel Xeon).", "Together these used 18 vCPU-minutes."]}}